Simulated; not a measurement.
{"formula": "Ba2Ni", "space_group": "C2/m", "property": "magnetic moments under pressure", "method": {"name": "r²SCAN+rVV10, from cells of slightly less and more volume with the shape and atoms relaxed, at 0 K", "program": "dft", "known_error": "In our tests of r²SCAN on three strongly magnetic metals, the net moment's fall with pressure was within 12% of the measured one in two of them, but three times too small in YFe₂, and in 29 crystals whose d ln m/d ln V was 1 or more, another meta-GGA found no magnetic order in half, and typically differed by a factor of two in the rest."}, "notes": ["Its molecules, chains or layers are only weakly bound to one another, so the modulus, and any slope per GPa, is rough.", "The remaining notes are on the crystal's structure and ground state.", "r²SCAN+rVV10 can give a metal moments that are too large, or that the real one lacks, and can choose the wrong order."], "caution": "Some of these results are doubtful; see the notes after them.", "values": {"log_moment_slope_with_log_volume": -0.08, "hydrostatic_bulk_modulus_GPa": 10.8}, "structure": {"cell": {"a": 16.408, "b": 4.314, "c": 7.552, "beta": 103.13}, "sites": [["Ba", "4i", 0.094, 0, 0.2698], ["Ba", "4i", 0.3389, 0, 0.2312], ["Ni", "4i", 0.2563, 0, 0.5522]], "relaxed_in": "r²SCAN+rVV10", "starting_structure": "a calculated one from the Alexandria database"}, "ground_state": {"method": "r²SCAN+rVV10", "program": "dft", "energy_above_hull_meV_per_atom": 39, "magnetic_order": "antiferromagnetic"}, "notes_on_the_results": {"notes": ["With 2% less and more volume (steps of 0.02 in ln V), and the shape and atoms relaxed, in the same magnetic order, the pressure changes by +0.22 and −0.21 GPa, which is a bulk modulus of 10.8 GPa. Each 1% of volume changes a by 0.27%, b by 0.22% and c by 0.52%, and the angles too.", "The integral of the spin density's size, which is 0.39 μB per atom, changes by 0.00% when squeezed and by −0.32% when stretched, so d ln m/d ln V is −0.08.", "In this method a strain lowers the structure's energy, so it is mechanically unstable, and these results are for it with its symmetry kept.", "The remaining notes are on the crystal's structure and ground state.", "Learned potentials relaxed some other structures of this formula and put them higher, and DFT didn't calculate them, so one may still be lower."]}, "run_times": {"this_property": ["r²SCAN+rVV10 relaxation in a fixed cell, 7 runs (12 atoms, 180 k-points, spin-polarised): from 50 s (1 step) to 90 s (4 steps) on 16 vCPUs (AMD EPYC), summing to 8.3 min."]}}